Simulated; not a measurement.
{"formula": "Rb3Cu2NiBr8", "space_group": "P2_1/m", "property": "magnetic ground state among collinear orders", "method": {"name": "r²SCAN+U+rVV10 (U = 2.4 eV on Ni)", "program": "dft", "known_error": "On oxides and halides with a U in our tests, it told rightly whether a magnet has a net moment or is an antiferromagnet in 158 of 184, missed measured ordered moments by 0.3 μB on average, and gave an order to 10 of 11 that really have none. Its competing phases and elements may have used any of our builds. Put on one zero, their energies agreed within 0.13 meV per atom in nine of ten, but about one magnetic run in fifty ended in another state."}, "notes": ["The moments are spins alone, and a site's is that within a sphere whose radius is about 0.4 of its atom's shortest bond.", "A label such as Cu1 counts that element's sites, in the structure's order.", "The polarisation is averaged over about 0.1 eV.", "r²SCAN binds monovalent Cu in halides too weakly against divalent Cu and the metal, by 0.3 to 0.5 eV for each Cu atom in our tests against measurement. So it makes the real CuCl, CuBr and CuI unstable, and halides with less Cu too stable."], "caution": "Some of these results are doubtful; see the notes after them.", "structure": {"cell": {"a": 9.241, "b": 7.278, "c": 12.721, "beta": 91.41}, "sites": [["Rb", "2e", 0.0117, 0.25, 0.2638], ["Rb", "2e", 0.3655, 0.25, 0.9193], ["Rb", "2e", 0.6277, 0.25, 0.595], ["Cu", "2e", 0.2107, 0.25, 0.5848], ["Cu", "2e", 0.7905, 0.25, 0.9212], ["Ni", "2e", 0.5043, 0.25, 0.251], ["Br", "2e", 0.0162, 0.25, 0.8498], ["Br", "2e", 0.3474, 0.25, 0.4103], ["Br", "2e", 0.6876, 0.25, 0.0887], ["Br", "2e", 0.9709, 0.25, 0.5359], ["Br", "4f", 0.3198, 0.5086, 0.6727], ["Br", "4f", 0.3404, 0.0131, 0.1644]], "relaxed_in": "r²SCAN+U+rVV10 (U = 2.4 eV on Ni)", "starting_structure": "a calculated one from the Alexandria database"}, "values": {"magnetic_order": "ferromagnetic", "kind_of_order_is_decided_in_this_method": false, "net_moment_μB_per_formula_unit": 1.0, "magnetisation_T": 0.027, "site_moments_μB": {"Cu1": -0.23, "Cu2": -0.25, "Ni": 1.56, "Br4": -0.04}, "spin_polarisation_at_fermi_level_percent": 100, "whole_band_gap_of_the_insulating_spin_eV": 1.63, "list_of_orders_from_another_structure_or_filling": [{"order": "parallel spins", "energy_meV_per_magnetic_atom": 0}, {"order": "spins opposed in none of the Ni–Ni pairs at 7.25 Å and all at 9.38 Å", "energy_meV_per_magnetic_atom": 0.6}, {"order": "spins opposed in 1/3 of the Ni–Ni pairs at 7.25 Å and none at 9.38 Å", "energy_meV_per_magnetic_atom": 30}, {"order": "spins opposed in 2/3 of the Ni–Ni pairs at 7.25 Å and all at 9.38 Å", "energy_meV_per_magnetic_atom": 63}]}, "ground_state": {"method": "r²SCAN+U+rVV10", "program": "dft", "energy_above_hull_meV_per_atom": 58}, "notes_on_the_results": {"notes": ["By their coarse meshes of k-points, the list's energies can be several meV off.", "The runs in the list of orders had another structure, spin state or filling of the orbitals than the ground state, so their energies don't measure the coupling of its spins.", "The crystal's relaxation began in space group P-3m1 with 14 atoms in the primitive cell, and didn't keep that symmetry.", "The magnetic order is undecided, since the lowest states are too close to rank with confidence. One of them has opposed spins and no net moment, and the values are for another. The pairs that Br bridges at over 140° are Cu–Br–Ni at 4.93 to 5.09 Å (165 to 174°), all opposed.", "This is the lowest state found from 13 collinear starts. The list's distances and energies, per Ni, are from rougher runs with fewer k-points, on the structure to which parallel spins first relaxed. With the two compared states relaxed and with the full k-points, the best other state (spins opposed in 1/3 of the pairs at 7.25 Å and none at 9.38 Å) lies 0.7 meV per Ni higher. The best other state turns over less often than the simplest orders do, as with two layers up and two down, or unevenly, as with one spin in four. Against parallel spins, the lowest of the simplest lies at +47 meV per Ni with the full k-points. The list leaves out further states, from +63 up.", "Parallel spins gain 47 meV per Ni on leaving the crystal's symmetry, under which the electrons share a degenerate level's orbitals equally. That comes from filling some of those orbitals rather than others, together with the distortion, and mostly from the filling if the atoms hardly move.", "The electrons with a U may settle in several states, and this is the lowest that a search found in this cell.", "The ground state's Fermi level lies about 0.2 eV below a gap of about 1.1 eV, with 2 holes between them for every 28 atoms. It is a half-metal, with its gap in the minority spin.", "The crystal comes out as a metal with its U, which suits insulators: a U favours moments, and an order of charges or orbitals that would open a gap can be missed."]}}